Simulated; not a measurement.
{"formula": "Zn2TeSe", "space_group": "Cm", "property": "Seebeck coefficient against doping and temperature", "of": {"carriers": "holes"}, "method": {"name": "Boltzmann equation at a constant relaxation time, on r²SCAN's bands with spin–orbit coupling and without rVV10", "program": "The DFT code and BoltzTraP2 26.3.1"}, "notes": ["BoltzTraP2 interpolated the bands from 257 k-points that symmetry leaves distinct, and misses further points near the edges by about 1 meV.", "Each mass is that of one parabolic band with as many holes and the same conductivity or Seebeck coefficient.", "The values without an axis are for grains of all orientations side by side. In so low a symmetry the axes are the conductivity's principal ones, which are found anew at each doping and temperature.", "While one sign of carrier conducts, the coefficient depends on how the relaxation time changes with energy, and not on its length. The second set of values has scattering in proportion to the density of states, which in doped crystals missed measurements by more, nearly always falling short, and sometimes had the wrong sign.", "Doping only moves the Fermi level in the static crystal's bands, which is crude at 10²¹ per cm³. Phonon drag and polarons are left out, and whether the crystal can be so doped or so heated isn't calculated.", "The remaining notes are on the crystal's structure and ground state.", "The gap in r²SCAN+rVV10 is typically 20 to 30% too narrow, by our tests.", "With spin–orbit coupling a gap in r²SCAN+rVV10 is usually too narrow, so it needn't be nearer the real one than the gap without."], "caution": "Some of these results are doubtful; see the notes after them.", "values": {"net_doping_per_cm3": [1e+18, 1e+19, 1e+20, 1e+21], "seebeck_coefficient_microvolt_per_K": {"300 K": [402, 220, 99, 38], "600 K": [539, 346, 182, 70], "900 K": [621, 424, 241, 98]}, "seebeck_coefficient_with_scattering_by_density_of_states_microvolt_per_K": {"300 K": [308, 132, 33, 10], "600 K": [431, 239, 88, 24], "900 K": [509, 314, 140, 40]}, "seebeck_coefficient_by_axis_microvolt_per_K": {"best conducting": {"300 K": [395, 211, 86, 43], "600 K": [525, 332, 170, 75], "900 K": [610, 414, 234, 100]}, "second": {"300 K": [420, 238, 112, 27], "600 K": [556, 361, 187, 52], "900 K": [622, 424, 236, 80]}, "third": {"300 K": [410, 234, 130, 40], "600 K": [578, 385, 216, 79], "900 K": [658, 461, 273, 110]}}, "conductivity_over_relaxation_time_1e18_per_ohm_m_s": {"300 K": [0.068, 0.63, 4.8, 35], "600 K": [0.051, 0.5, 4.5, 34], "900 K": [0.043, 0.43, 4.1, 32]}, "conductivity_over_relaxation_time_by_axis_1e18_per_ohm_m_s": {"best conducting": {"300 K": [0.14, 1.3, 8.8, 58], "600 K": [0.097, 0.94, 7.8, 56], "900 K": [0.077, 0.76, 7.0, 53]}, "second": {"300 K": [0.042, 0.4, 3.7, 26], "600 K": [0.037, 0.36, 3.5, 24], "900 K": [0.032, 0.32, 3.1, 22]}, "third": {"300 K": [0.022, 0.2, 1.9, 21], "600 K": [0.02, 0.2, 2.1, 21], "900 K": [0.021, 0.21, 2.1, 20]}}, "undoped_seebeck_coefficient_microvolt_per_K": {"900 K": -517}, "undoped_seebeck_coefficient_with_scattering_by_density_of_states_microvolt_per_K": {"900 K": -818}, "undoped_seebeck_coefficient_by_axis_microvolt_per_K": {"best conducting": {"900 K": -301}, "second": {"900 K": -604}, "third": {"900 K": -700}}, "undoped_conductivity_over_relaxation_time_1e18_per_ohm_m_s": {"900 K": 0.00041}, "undoped_conductivity_over_relaxation_time_by_axis_1e18_per_ohm_m_s": {"best conducting": {"900 K": 0.00047}, "second": {"900 K": 0.0004}, "third": {"900 K": 0.00036}}, "undoped_carriers_of_each_sign_per_cm3": {"900 K": 1800000000000000.0}, "fermi_level_below_the_valence_band_top_eV": {"300 K": [-0.05, 0.02, 0.12, 0.36], "600 K": [-0.18, -0.06, 0.09, 0.34], "900 K": [-0.34, -0.16, 0.04, 0.32]}, "conductivity_mass_in_electron_masses": {"300 K": [0.42, 0.45, 0.59, 0.8], "600 K": [0.55, 0.56, 0.63, 0.83], "900 K": [0.65, 0.65, 0.7, 0.89]}, "seebeck_mass_in_electron_masses": {"300 K": [0.49, 0.53, 0.76, 1.3], "600 K": [0.71, 0.73, 0.88, 1.2], "900 K": [0.89, 0.9, 0.98, 1.2]}, "highest_power_factor_over_relaxation_time_1e10_W_per_m_K2_s": {"300 K": 5.7, "600 K": 19, "900 K": 33}, "doping_at_that_power_factor_per_cm3": {"300 K": 4e+20, "600 K": 5e+20, "900 K": 5e+20}, "seebeck_coefficient_at_that_power_factor_microvolt_per_K": {"300 K": 58, "600 K": 104, "900 K": 132}, "with_a_coefficient_of_at_least_100_microvolt_per_K": {"highest_power_factor_over_relaxation_time_1e10_W_per_m_K2_s": {"300 K": 4.6}, "doping_at_that_power_factor_per_cm3": {"300 K": 9e+19}, "seebeck_coefficient_at_that_power_factor_microvolt_per_K": {"300 K": 101}}, "gap_of_these_bands_eV": 1.46}, "structure": {"cell": {"a": 13.736, "b": 4.154, "c": 7.17, "beta": 100.22}, "sites": [["Zn", "2a", 0, 0, 0], ["Zn", "2a", 0.2363, 0, 0.7482], ["Zn", "2a", 0.4827, 0, 0.4668], ["Zn", "2a", 0.7463, 0, 0.2215], ["Te", "2a", 0.4301, 0, 0.8009], ["Te", "2a", 0.6761, 0, 0.54], ["Se", "2a", 0.1819, 0, 0.0543], ["Se", "2a", 0.9276, 0, 0.2906]], "relaxed_in": "r²SCAN+rVV10", "starting_structure": "a calculated one from the Alexandria database"}, "ground_state": {"method": "r²SCAN+rVV10", "program": "dft", "energy_above_hull_meV_per_atom": 18, "magnetic_order": "none"}, "notes_on_the_results": {"notes": ["The bands have a gap of 1.46 eV, against a gap of 1.63 eV without spin–orbit coupling.", "Within 0.3 eV of their top, the valence bands have maxima at Γ (one valley) and at Γ (one valley, 0.14 eV lower).", "The undoped values hang on the gap, and the coefficient above all on the assumption that electrons and holes have the same relaxation time. At 900 K they hold only for a perfect crystal, since a real one's defects can outnumber so few carriers. At 900 K the coefficient can be tens of μV/K off, since the sums count no state over 18 kT from the Fermi level. At 300 and 600 K the gap is too wide for the sums to give them.", "The highest power factor is sought among the dopings of 10¹⁷ to 10²¹ per cm³ that give the coefficient the carriers' own sign, and leave the Fermi level within 0.5 eV of the gap. At 300 K its coefficient is under 100 μV/K in size, so the carriers' own conduction of heat would leave a poor thermoelectric."], "on_the_method": {"known_error": "In our only tests with gaps over 1 eV in r²SCAN, on three oxides and TiCoSb, whose gaps reach 2.2 eV, it fell short of all 14 measured coefficients, typically by a third."}}, "run_times": {"this_property": ["r²SCAN single point, 2 runs (8 atoms): 9 s (60 k-points) and 20 s (192 k-points) on 4 vCPUs (AMD EPYC).", "r²SCAN single point with band energies, 3 runs (8 atoms, 60 k-points): from 11 s (bands at 15 k-points) to 27 s (bands at 108 k-points) on 4 vCPUs (AMD EPYC), summing to 49 s.", "r²SCAN+SOC single point with band energies, 4 runs (8 atoms, 60 k-points): from 18 s (bands at 26 k-points) to 44 s (bands at 110 k-points) on 16 vCPUs (AMD EPYC), summing to 2.0 min.", "BoltzTraP2, band interpolation and Boltzmann transport (8 atoms, 12 bands, 257 irreducible k-points): 18 s on 4 vCPUs (Intel Xeon).", "BoltzTraP2, band interpolation and search for valleys (8 atoms, 12 bands, 257 irreducible k-points): 14 s on 4 vCPUs (Intel Xeon).", "Together these used 40 vCPU-minutes."]}}